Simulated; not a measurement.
{"formula": "BaZrS3", "space_group": "Pnma", "property": "point defect", "of": {"defect": "K on Ba's site"}, "method": {"name": "HSE06 supercell at one k-point, with the atoms held where r²SCAN+rVV10 left them after a search in PBEsol, and corrected for its size", "program": "VASP 6.6.1, with our DFT code for the band gap and the permittivities, and pydefect 0.10.1 for the correction", "known_error": "Only two deep acceptors' levels were checked, which were 0.06 and 0.13 eV deeper than measured."}, "notes": ["Charges from +1 to −1 were calculated, in a supercell of 60 atoms whose images lie 10.0 Å apart. There, at one mean-value k-point, away from Γ, VASP relaxed ten defect structures with PBEsol, and then, with r²SCAN+rVV10, the best at each charge that the defect held. A relaxation stops, often at its first step in the second functional, once it is predicted to gain under 4 meV more in the first or 8 meV in the second, and that gain is counted. One that runs out of steps may have up to 50 meV left. The size correction (after Kumagai and Oba) uses a static permittivity of 59 to 66 by axis.", "This K has no valence electron left to give once the defect's charge is −1, so at +1 the further holes are on the host's atoms. Only the nearest neighbours are listed, so longer bonds may be left out.", "The remaining notes are on the crystal's structure and ground state.", "The gap in r²SCAN+rVV10 is typically 20 to 30% too narrow, by our tests."], "caution": "Some of these results are doubtful; see the notes after them.", "structure": {"cell": {"a": 7.098, "b": 9.993, "c": 7.011}, "sites": [["Ba", "4c", 0.0467, 0.25, 0.4902], ["Zr", "4a", 0, 0, 0], ["S", "4c", 0.4951, 0.25, 0.5633], ["S", "8d", 0.2105, 0.533, 0.7105]], "relaxed_in": "r²SCAN+rVV10", "starting_structure": "a calculated one from the Materials Project"}, "values": {"host_band_gap_eV": 1.81, "stable_charges": null, "transition_levels": [{"charges": "+1/-1", "above_valence_band_eV": null, "below_conduction_band_eV": null}]}, "ground_state": {"method": "r²SCAN+rVV10", "program": "our DFT code", "energy_above_hull_meV_per_atom": 0, "magnetic_order": "none"}, "notes_on_the_results": {"notes": ["VASP then ran HSE06 on two of the defect's structures and on the perfect cell, with the atoms held. Those are the states that were stable in r²SCAN or might become so, and the hybrid hasn't tested any other charge. The valence-band top is the perfect cell's highest level, moved by r²SCAN's step from its k-point to the true top, and the gap of 1.8 eV is HSE06's by our DFT code.", "As the Fermi level rises through the gap, the defect's charge seems to go from +1 to −1. (+1/−1) isn't settled: at a charge of 0, the search for a trapped hole found only one that has at most a quarter of its orbital on any one atom, and whose depth this method can't give. Whatever that state's energy, the charges +1 and −1 cross 0.51 eV above the valence-band top and 1.30 eV below the conduction-band bottom, so the acceptor level is at least that deep. The charge of +1 may not be stable at all, since the state at a charge of 0 may lie lower.", "Counting from the valence-band top, the study from r²SCAN+rVV10's energies, in the same gap, has (+1/−1) unsettled at 0.40 eV.", "At a charge of −1, it has 8 S at 3.18 to 3.51 Å, where Ba had 8 S at 3.15 to 3.43 Å. At a charge of +1, it has 8 S at 2.95 to 3.56 Å, where Ba had 8 S at 3.15 to 3.43 Å (of which 1 S is now 3.63 Å away), and lies 0.5 Å off the site, and one S atom has moved 1.4 Å off its site, and two S have formed a bond of 2.09 Å."]}, "run_times": {"this_property": ["Our DFT code, r²SCAN single point, 2 runs (20 atoms): 14 s (24 k-points) and 29 s (90 k-points) on 4 vCPUs (Intel Xeon 6975P-C).", "Our DFT code, r²SCAN single point with band energies, 4 runs (20 atoms): from 12 s (32 k-points, bands at 4 k-points) to 36 s (24 k-points, bands at 57 k-points) on 4 vCPUs, summing to 1.8 min.", "Our DFT code, HSE06 single point with band energies (20 atoms, 32 k-points, bands at 4 k-points): 2.2 min on 32 vCPUs (AMD EPYC).", "Our DFT code, r²SCAN DFPT Γ-point phonons, permittivity and Born charges with their ground state (20 atoms, 72 k-points, further k-points of its own for the field's response): 2.7 min on 16 vCPUs (AMD EPYC).", "pydefect, finite-size charge corrections, 24 runs: 2 to 4 s each on 4 vCPUs (AMD EPYC), summing to 71 s.", "Its runs, timed or not, include those on the perfect crystal, and the semilocal search for the defect's structures."]}}